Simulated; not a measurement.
{"formula": "ZrAgSn2", "space_group": "P4/nmm", "property": "phonon-limited electrical resistivity", "method": {"name": "Harmonic phonons and their coupling to the electrons by linear response in r²SCAN, without spin–orbit coupling, and then the Boltzmann equation, whose result our own script scales to the converged plasma energy", "program": "dft", "known_error": "In our tests it gave 0.35 to 1.6 times the measured resistivities of 37 compounds, and typically 0.85 times."}, "notes": ["The mesh of phonons stands for a supercell 12 Å wide. The electrons' smearing of 0.4 eV, with which the phonons were calculated, can hide a weak charge-density wave. For the sums over the Fermi surface, the phonons and their coupling were interpolated onto a much denser mesh.", "The resistivity that is given without an axis is the inverse of the conductivity's mean over directions, the mean free path is a mean too, and the plasma energy a root mean square.", "In our tests on 20 superconductors, λ in r²SCAN was typically 1.5 times the value inferred from experiment."], "caution": "Some of these results are doubtful; see the notes after them.", "values": {"resistivity_300K_microohm_cm": 30, "resistivity_by_axis_300K_microohm_cm": {"a": 26, "c": 45}, "resistivity_rise_300K_percent_per_K": 0.35, "resistivity_77K_microohm_cm": 5.3, "resistivity_of_8nm_wire_along_best_of_three_axes_300K_microohm_cm": 45, "current_weighted_mean_free_path_300K_nm": 6.3, "drude_lifetime_300K_fs": 9.7, "electronic_thermal_conductivity_by_wiedemann_franz_300K_W_per_m_K": 24, "plasma_energy_eV": 4.1, "plasma_energy_by_axis_eV": {"a": 4.4, "c": 3.4}, "root_mean_square_fermi_speed_1e6_m_per_s": 0.53, "states_of_both_spins_at_fermi_level_per_eV_per_atom": 0.48, "electron_phonon_coupling_lambda": 0.44, "transport_electron_phonon_coupling": 0.45, "phonon_energy_below_which_half_of_the_transport_coupling_lies_meV": 16, "phonon_energy_below_which_half_of_the_resistivity_at_77K_lies_meV": 13}, "structure": {"origin_choice": 2, "cell": {"a": 4.176, "c": 9.896}, "sites": [["Zr", "2c", 0.25, 0.25, 0.2659], ["Ag", "2a", 0.75, 0.25, 0], ["Sn", "2b", 0.75, 0.25, 0.5], ["Sn", "2c", 0.25, 0.25, 0.8031]], "relaxed_in": "r²SCAN", "starting_structure": "a calculated one from the Open Quantum Materials Database"}, "ground_state": {"method": "r²SCAN", "program": "dft", "energy_above_hull_meV_per_atom": 18, "magnetic_order": "none"}, "notes_on_the_results": {"notes": ["In μΩ cm, the resistivity is 1207 times the transport coupling, λ_tr, over the square of the plasma energy in eV, times 0.97 for how fully 300 K excites the phonons, and times 0.96 for the rest: the current favours the states that scatter least, and the bands change within kT of the Fermi level. The rise with temperature and the value at 77 K are by Ziman's formula, which at 77 K lay 10 to 80% above the full Boltzmann equation in our tests.", "The wire is a square one along a, the best of three directions at right angles, whose walls scatter every electron diffusely. Wires in other directions may differ: in our two tests on cubic metals, they gave up to 7% more in NiAl, and about twice as much in ReO₃.", "The mean free path isn't scaled to the converged plasma energy, and its convergence with the mesh for the Fermi surface wasn't checked. With an eighth of the points on the mesh for the Fermi surface, the resistivity comes out within 1%, and the wire's differs by under 1%. The full mesh's density of states is within 3% of the converged one. The phonons' own mesh wasn't refined. At q = (0, 0, 0.5), q = (0.5, 0, 0.5) and q = (0.5, 0.5, 0.5) in the reciprocal axes of the cell that is given, where a distortion would double the primitive cell, the phonons are merely interpolated, so an instability there could be missed."]}, "run_times": {"this_property": ["r²SCAN single point, 2 runs (8 atoms): 7 s (64 k-points) and 18 s (576 k-points) on 4 vCPUs (Intel Xeon).", "r²SCAN relaxation (8 atoms, 256 k-points, 4 steps): 17 s on 4 vCPUs (Intel Xeon).", "r²SCAN DFPT electron–phonon coupling with its ground state, Boltzmann resistivity and Eliashberg equations (8 atoms, 216 k-points, 8-point q-mesh, 4,096-point fine k- and q-mesh): 27 min on 60 vCPUs (Intel Xeon).", "Together these used 27 vCPU-hours."]}}